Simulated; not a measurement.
{"formula": "BaIrO2", "space_group": "Cmcm", "property": "orbital make-up of the electronic states", "method": {"name": "r²SCAN, with Löwdin's projections of the states", "program": "our DFT code", "known_error": "In our tests on 61 crystals, our DFT code and VASP agreed within 0.05 eV on a centre and 1 point on a share nine times in ten, but another choice of orbitals often changes a share by 10 to 60% of itself, and typically moves a centre by 0.1 eV, or by 0.3 for an early metal's d and 0.7 for a metal's p."}, "notes": ["Our DFT code projects the states on free atoms' orbitals, made orthogonal by Löwdin's method, and our own script averages over energy, so counts and shares are approximate.", "A shell's centre is the mean energy of the middle 80% of its filled states, over all its element's atoms, and its marks are the means around their 10% and 90% points. Its count includes its share of the bonds, so a formally empty shell has one too.", "What a shell has below the lowest energy that is counted, as in the 2s bands of N, O and F, is left out, so its count can be short.", "Energies are from the Fermi level, and states are counted down to −12 eV, or −17 for Ba 5p. A shell may have gaps between its marks, so its centre is a mean and needn't be a level. Weight in a distant band can pull a mark far out, and the centre too.", "Densities of states are of both spins, and are converged to about 5%, except beside narrow peaks and in dips. Those at the Fermi level are averaged over about 0.1 eV, so beside a steep edge they take in its tail.", "The rest of the states lies in shells that aren't named, such as most elements' outer s, or in no orbital, as between the atoms. Most metals' empty p shells aren't projected on, so their neighbours' counts and shares take in part of that weight.", "The empty d shell of Ba is projected on for the shares, and not for the counts.", "The d shell of Ba is wide enough to take in part of the neighbours' states, so its weight at the Fermi level can be too high.", "These states are calculated without spin–orbit coupling, which would split Ba 5p and Ir 5d.", "The remaining notes are on the crystal's structure and ground state.", "Without a U, r²SCAN can turn an insulating oxide or halide with moments into a metal.", "r²SCAN can give a metal moments that are too large, or that the real one lacks, and can choose the wrong order."], "caution": "The crystal's structure or ground state is in some doubt; see the notes after the results.", "values": {"filled_shells": {"Ba 5p": {"electrons_per_atom": 5.9, "centre_eV": -12.99, "lower_mark_eV": -13.3, "upper_mark_eV": -12.0}, "Ir 5d": {"electrons_per_atom": 7.4, "centre_eV": -2.89, "lower_mark_eV": -6.6, "upper_mark_eV": -0.7}, "O 2p": {"electrons_per_atom": 5.0, "centre_eV": -4.71, "lower_mark_eV": -6.7, "upper_mark_eV": -1.8}}, "states_at_the_fermi_level_per_eV_per_atom": 0.23, "mean_states_per_eV_per_atom_in_ranges_from_the_fermi_level": {"−1.5 to 0 eV": 0.7, "−0.3 to 0 eV": 0.4, "0 to 0.3 eV": 0.23, "0 to 1.5 eV": 0.13}, "shares_at_the_fermi_level_percent": {"Ir 5d": 61, "O 2p": 33, "Ba 5d": 3, "the rest": 2}, "states_at_the_fermi_level_per_eV_per_atom_of_its_element": {"Ba 5d": 0.03, "Ir 5d": 0.56, "O 2p": 0.15}}, "structure": {"cell": {"a": 5.687, "b": 9.411, "c": 5.165}, "sites": [["Ba", "4c", 0, 0.3473, 0.25], ["Ir", "4a", 0, 0, 0], ["O", "8g", 0.2291, 0.0921, 0.25]], "relaxed_in": "r²SCAN", "starting_structure": "a calculated one from the Alexandria database"}, "ground_state": {"method": "r²SCAN", "program": "our DFT code", "energy_above_hull_meV_per_atom": 112, "magnetic_order": "antiferromagnetic", "kind_of_order_is_decided_in_this_method": false}, "notes_on_the_results": {"notes": ["Within 1.5 eV of the Fermi level the density of states, per eV and atom and averaged over about 0.1 eV, is highest (1.48) at −1.05 eV. It stays above half of that from −1.43 to −0.73 eV. Within 1.5 eV of the Fermi level it is lowest (0.068) at +0.70 eV.", "The remaining notes are on the crystal's structure and ground state.", "The magnetic order is undecided, since the lowest states are too close to rank with confidence.", "Spin–orbit coupling takes the ground state's density of states at the Fermi level from 0.23 to 0.35 per eV per atom.", "Spin–orbit coupling takes the ground state's largest spin moment from 0.23 to 0.15 μB."]}, "run_times": {"this_property": ["Our DFT code, r²SCAN single point with density of states, 2 runs (32 atoms, 112 k-points, 546-point k-mesh for the density of states, spin-polarised): 10 to 12 min each on 16 vCPUs (AMD EPYC).", "Of these, the runs added for the analysis of the shells (methods run: r²SCAN) used 3.3 vCPU-hours.", "Of these, the runs added for the analysis of the Fermi level (methods run: r²SCAN) used 2.7 vCPU-hours.", "A calculation may also rest on runs that weren't added for it."]}}